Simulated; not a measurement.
{"formula": "Ti4Ni2O", "space_group": "Fd-3m", "property": "relaxed structure and ground state", "method": {"name": "B3LYP", "program": "dft", "in_general": "The crystal is relaxed with density functional theory in a plane-wave PAW code, using B3LYP, a hybrid functional that was fitted to molecules, with a fifth of exact exchange, with spin. DFT starts from a learned potential's guess (PET-MAD or PET-OMat) where that lies near the starting structure, and from the starting structure too where the guess goes far. A few collinear magnetic orders are tried wherever a moment survives, and the relaxation keeps the starting symmetry unless such an order lowers it. All this is at 0 K, for perfectly ordered crystals, without zero-point energy, spin–orbit coupling, a Hubbard U or long-range dispersion forces. Here r²SCAN relaxes each crystal first and searches its magnetic orders. B3LYP then relaxes it again on a coarser k-mesh, and its energy is corrected to the usual mesh by the change that r²SCAN shows between the two. In HSE06, where we tested it, that leaves an error of about 2 meV per atom in an insulator, and up to 20 in a metal. Where both functionals give a crystal no moments and a gap of over 0.15 eV, and r²SCAN shows that the coarser mesh displaces its structure, that is corrected in the same way.", "caveats": ["Elemental Ni's magnetic order and energy are in doubt, since its d orbitals have several states. In our tests in HSE06, a ferromagnet of lower symmetry lay 0.05 eV per atom below the cubic one that was compared."]}, "notes": ["B3LYP began from r²SCAN's result, and ran on a coarser k-mesh. Its energy is corrected to the usual mesh by the change that r²SCAN shows between the two, which in a metal leaves it uncertain by 5 to 20 meV per atom.", "Elemental Ni's magnetic order and energy are in doubt, since its d orbitals have several states. In our tests in HSE06, a ferromagnet of lower symmetry lay 0.05 eV per atom below the cubic one that was compared."], "values": {"volume_Å3_per_atom": 13.15, "density_g_per_cm3": 5.86, "band_gap_eV": 0.0, "magnetic_order": "ferromagnetic", "net_spin_moment_μB_per_formula_unit": 3.67, "largest_atomic_spin_moment_μB": 0.56}, "structure": {"origin_choice": 2, "cell": {"a": 11.376}, "sites": [["Ti", "16c", 0, 0, 0], ["Ti", "48f", 0.4426, 0.125, 0.125], ["Ni", "32e", 0.2074, 0.2074, 0.2074], ["O", "16d", 0.5, 0.5, 0.5]], "relaxed_in": "B3LYP", "starting_structure": "a measured one from the Crystallography Open Database", "before_relaxation": {"space_group": "Fd-3m", "origin_choice": 2, "cell": {"a": 11.328}, "sites": [["Ti", "16c", 0, 0, 0], ["Ti", "48f", 0.437, 0.125, 0.125], ["Ni", "32e", 0.209, 0.209, 0.209], ["O", "16d", 0.5, 0.5, 0.5]]}}, "measured": ["Measured at an unlisted temperature: a = 11.328 Å (Transactions of the Metallurgical Society of AIME 227, 674, 1963; COD 1527849). The relaxed volume is 1.3% larger. In the measured cell, the relaxed fractional coordinates put every atom within 0.07 Å of its measured place."], "notes_on_the_results": {"notes": ["Relaxed Ti₄Ni₂O: space group Fd-3m, 28 atoms in the primitive cell, 13.15 Å³ per atom, 5.86 g/cm³", "Neighbours: Ti1 has 6 Ni at 2.46 Å and 6 Ti at 2.97 Å [icosahedron]. Ti2 has 2 O at 2.11 Å (144° apart), 4 Ni (2 at 2.70 and 2 at 2.99 Å) and 10 Ti (4 at 2.94, 2 at 2.97 and 4 at 3.04 Å). Ni has 9 Ti (3 at 2.46, 3 at 2.70 and 3 at 2.99 Å) and 3 Ni at 2.65 Å. O has 6 Ti at 2.11 Å [OTi₆ octahedron].", "Formation energy: −1.148 eV per atom, from hcp Ti (space group P6_3/mmc), ferromagnetic fcc Ni (space group Fm-3m) and O₂ molecules.", "Magnetism: ferromagnetic, with a net moment of 3.67 μB per formula unit (μ₀M = 0.465 T). The pairs that O bridges at over 140° are Ti–O–Ti at 4.23 Å (180°). The moments within atomic spheres, whose radii are about 0.4 of each atom's shortest bond and so grow with it, are Ti1 0.07, Ti2 0.56, Ni 0.51 μB. r²SCAN searched the magnetic orders from 12 collinear starts, and its best with opposed spins was then relaxed in B3LYP too. In B3LYP that lies 9.3 meV per magnetic atom above parallel spins, give or take 28 on these k-meshes, which is too little to rank them. In r²SCAN itself, the best order with opposed spins lies 6.7 meV per magnetic atom above parallel spins.", "The d or f electrons can settle in several states. Started from orbitals that a U had ordered, they end 7 meV per atom lower than from the usual start, before B3LYP moves any atom, and that state is given. The U itself isn't in the result. In a metal so small a difference may come from the coarse k-mesh, so the other state may be the lower.", "r²SCAN had relaxed the crystal to 12.83 Å³ per atom.", "Band gap (B3LYP): none, so it is a metal."]}, "run_times": {"this_calculation": ["r²SCAN single point, 3 runs (28 atoms): from 21 s (32 k-points, spin-polarised) to 32 s (3×3×3 k-mesh, spin-polarised) on 4 vCPUs, summing to 76 s.", "r²SCAN single point, 14 runs (spin-polarised): from 9 s (28 atoms, 128 k-points, light settings) to 4.5 min (56 atoms, 256 k-points) on 16 vCPUs, summing to 14 min.", "r²SCAN relaxation, 4 runs (spin-polarised, 6 steps): from 35 s to 93 s (both of those: 28 atoms, 5×5×5 k-mesh) on 16 vCPUs, summing to 5.0 min.", "r²SCAN single point, 7 runs (28 atoms, 5×5×5 k-mesh, spin-polarised, light settings): 22 s to 2.2 min each on 16 vCPUs, summing to 7.7 min.", "B3LYP single point, 3 runs (spin-polarised): from 6.0 min (28 atoms, 32 k-points) to 51 min (56 atoms, 16 k-points) on 32 vCPUs (AMD EPYC), summing to 68 min.", "PBEsol+U single point, 8 runs (spin-polarised): from 15 s (28 atoms, 2×2×2 k-mesh) to 1.9 min (56 atoms, 4 k-points) on 4 vCPUs (Intel Xeon), summing to 5.4 min.", "PBEsol+U search for the lowest filling of the orbitals (28 atoms, 2×2×2 k-mesh, spin-polarised, light settings): 68 s on 4 vCPUs (Intel Xeon).", "PBEsol+U search for the lowest filling of the orbitals (56 atoms, 4 k-points, spin-polarised, light settings): 11 min on 16 vCPUs (AMD EPYC).", "B3LYP single point, with its SCF unconverged, 2 runs (56 atoms, 16 k-points, spin-polarised): 10 to 28 min each on 32 vCPUs.", "B3LYP relaxation, 2 runs (spin-polarised): 19 min (28 atoms, 32 k-points, 6 steps) and 3.0 h (56 atoms, 16 k-points, 7 steps) on 32 vCPUs (AMD EPYC).", "Together these used 173 vCPU-hours."]}}